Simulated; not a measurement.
{"formula": "GaN", "space_group": "P6_3mc", "property": "point defect", "of": {"defect": "Mg on Ga's site"}, "method": {"name": "DD-RSH-CAM supercell at one k-point, with the atoms relaxed from where r²SCAN left them after a search in PBEsol, and corrected for its size, with r²SCAN's changes of energy in a larger supercell of 140 atoms", "program": "VASP 6.6.1, with our DFT code for the band gap and the permittivities, and pydefect 0.10.1 for the correction", "known_error": "Four deep acceptors' levels were 0.4 to 1.2 eV deeper than measured; those tests had no larger supercell and no relaxation in the hybrid."}, "notes": ["Charges from +1 to −1 were calculated, in a supercell of 72 atoms whose images lie 9.5 Å apart. There, at one mean-value k-point, away from Γ, VASP relaxed ten defect structures with PBEsol, and then, with r²SCAN, the best at each charge that the defect held. A relaxation stops, often at its first step in the second functional, once it is predicted to gain under 4 meV more in the first or 8 meV in the second, and that gain is counted. One that runs out of steps may have up to 50 meV left. The size correction (after Kumagai and Oba) uses a static permittivity of 9.6 to 10.6 by axis.", "Only the nearest neighbours are listed, so longer bonds may be left out.", "The remaining notes are on the crystal's structure and ground state.", "The gap in r²SCAN is typically 20 to 30% too narrow, by our tests."], "structure": {"cell": {"a": 3.183, "c": 5.183}, "sites": [["Ga", "2b", "1/3", "2/3", 0], ["N", "2b", "1/3", "2/3", 0.3768]], "relaxed_in": "r²SCAN", "starting_structure": "a calculated one from the Materials Project"}, "values": {"host_band_gap_eV": 3.63, "stable_charges": [0, -1], "transition_levels": [{"charges": "0/-1", "above_valence_band_eV": 0.76, "below_conduction_band_eV": 2.87}], "capture_of_a_carrier": {"charge_before": 0, "captures": "electron", "zero_phonon_line_eV": 2.87, "relaxation_energy_eV": 0.58, "mean_phonon_energy_meV": 59, "huang_rhys_factor": 9.8, "classical_barrier_to_nonradiative_capture_eV": 2.29, "emission_peak_if_radiative_eV": 2.3, "emission_width_at_300_K_eV": 0.48}}, "measured": ["Measured on GaN (wurtzite, P63mc): defect level above the valence band 0.16 eV (for Mg, acceptor, 0/- ionization level).", "Measured on GaN (2H, P63mc): defect level above the valence band 160 meV, or 0.16 eV (for Mg, 298 K, acceptor).", "Measured on GaN (P63mc): defect level below the conduction band 0.597 eV (for Mg, trap from generic Mg-related defect, not the shallow acceptor).", "Measured on GaN (P63mc): defect level below the conduction band 3.2 eV (for Mg, acceptor, approximate)."], "ground_state": {"method": "r²SCAN", "program": "our DFT code", "energy_above_hull_meV_per_atom": 0, "magnetic_order": "none"}, "notes_on_the_results": {"notes": ["VASP then relaxed the perfect cell and three of the defect's structures in DD-RSH-CAM, on the same lattice. The perfect cell's atoms hardly moved. The valence-band top is the perfect cell's highest level, moved by r²SCAN's step from its k-point to the true top, and the gap of 3.6 eV is DD-RSH-CAM's by our DFT code. DD-RSH-CAM's share of exact exchange falls from 100% at short range to 18% at long range, which is the inverse of the crystal's electronic permittivity, and is half way between at 0.3 Å.", "With r²SCAN, VASP also relaxed the states that are stable or nearly so in a larger supercell, of 140 atoms whose images lie 12.2 Å apart, and corrected them likewise. That changed their energies by +0.03 eV at 0 and −0.03 eV at −1. DD-RSH-CAM wasn't run in that cell, and its energies at those charges are given the same changes.", "As the Fermi level rises through the gap, the defect's charge goes from 0 to −1. (0/−1) lies 0.76 eV above the valence-band top and 2.87 eV below the conduction-band bottom. No positive state was found to be stable in the gap.", "Counting from the valence-band top, the study from r²SCAN's energies, in HSE06's gap of 3.2 eV, has (0/−1) shallow, about 0.14 eV from the valence-band top by a hydrogen-like model.", "At a charge of −1, it has 4 N at 2.02 to 2.04 Å, where Ga had 4 N at 1.95 Å. At a charge of 0, with one unpaired electron and 51% of the atoms' spin on one N, it has 4 N at 2.01 to 2.15 Å, where Ga had 4 N at 1.95 Å.", "The defect's own relaxation in DD-RSH-CAM gained 0.03 eV at +1, 0.13 eV at 0 and 0.00 eV at −1.", "At a charge of 0 the defect can capture an electron from the conduction-band bottom, which frees 2.87 eV. The atoms then move, by 1.4 amu^½ Å in mass-weighted distance, and give 0.58 eV to phonons, so the emission peaks at 2.30 eV. Of that relaxation, 0.16 eV is the correction for the cell's size, mostly for the ions' polarisation beyond it. The motion and its forces are only those within the cell. By the forces that set off that motion, the phonons' mean energy is 59 meV, and so the Huang–Rhys factor is 9.8. That makes the band 0.43 eV wide at half its height in the cold, and 0.48 eV at 300 K. The two states' parabolas cross 2.3 eV up, which is the classical barrier to capture without light. Any error in DD-RSH-CAM's gap passes into these energies. Stiff modes rule the phonons' mean energy, so the Huang–Rhys factor is a lower bound. This hybrid's light wasn't checked against measurement."]}, "run_times": {"this_property": ["Our DFT code, r²SCAN DFPT permittivity and Born charges with their ground state (4 atoms, 486 k-points, 486-point k-mesh for the density and further k-points of its own for the field's response): 12 s on 4 vCPUs (Intel Xeon).", "Our DFT code, RPA@r²SCAN dielectric matrix at one q-point with its ground state (4 atoms, 18 k-points, 408 empty bands, 150 eV screening cutoff): 4 s on 4 vCPUs (AMD EPYC).", "Our DFT code, DD-RSH-CAM single point (4 atoms, 245 k-points): 9 s on 16 vCPUs (AMD EPYC).", "Our DFT code, r²SCAN single point (4 atoms, 245 k-points): 5 s on 4 vCPUs (AMD EPYC).", "Our DFT code, HSE06 single point (4 atoms, 245 k-points): 9 s on 16 vCPUs (AMD EPYC).", "Our DFT code, r²SCAN single point with band energies (4 atoms, 486 k-points, bands at 4 k-points): 3 s on 4 vCPUs (AMD EPYC).", "Our DFT code, r²SCAN DFPT Γ-point phonons, permittivity and Born charges with their ground state (4 atoms, 486 k-points, 486-point k-mesh for the density and further k-points of its own for the field's response): 17 s on 4 vCPUs (AMD EPYC).", "pydefect, finite-size charge corrections, 16 runs: 2 to 3 s each on 4 vCPUs (AMD EPYC), summing to 35 s.", "Its runs, timed or not, include those on the perfect crystal, and the semilocal search for the defect's structures."]}}